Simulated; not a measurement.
{"formula": "K4Re2OCl10", "space_group": "I4/mmm", "property": "relaxed structure and formation energy", "method": {"name": "r²SCAN+rVV10", "program": "dft", "known_error": "On compounds with a large volume per atom in our tests, it missed measured formation enthalpies by 0.06 eV per atom and volumes by 1.7% on average. Its competing phases and elements may have used one too. Put on one zero, their energies agreed within 0.13 meV per atom in nine of ten, but about one magnetic run in fifty ended in another state."}, "notes": ["A learned potential took the relaxation's first steps, and DFT finished it. No distortion of lower symmetry was looked for, except any that an order of spins or orbitals brings, so the crystal may be unstable against one.", "The values with spin–orbit coupling rest on a further run, with no atom moved and the spins started along c. All the others leave it out.", "The hull is built from a list of measured and predicted phases of these elements, in the same method. Most of those were relaxed by a learned potential and then loosely by DFT, which in a few left the potential's cell as it was.", "In our tests the cohesive energies of 22 transition metals missed by 0.4 eV per atom on average, and a compound carries its elements' errors in proportion.", "A label such as K1 counts that element's sites, in the structure's order.", "The formation energy is relative to bcc K, hcp Re, O₂ molecules and Cl₂ molecules.", "Our list of phases has no other structure of this formula, so none was compared.", "Its gap is called direct or indirect in the zone of the magnetic cell, which is twice as large as the crystal's primitive cell and folds its bands.", "Without a U, the gap in r²SCAN+rVV10 of a compound with moments on an open d shell can be several times too narrow.", "With spin–orbit coupling a gap in r²SCAN+rVV10 is usually too narrow, so it needn't be nearer the real one than the gap without.", "The magnetic orders were compared without spin–orbit coupling, which is strong on Re, and can change which is lowest.", "r²SCAN+rVV10 can choose the wrong magnetic order, or give one to a crystal that really has none."], "caution": "Some of these results are doubtful; see the notes after them.", "structure": {"cell": {"a": 6.945, "c": 17.648}, "sites": [["K", "4c", 0, 0.5, 0], ["K", "4d", 0, 0.5, 0.25], ["Re", "4e", 0, 0, 0.1063], ["O", "2a", 0, 0, 0], ["Cl", "4e", 0, 0, 0.2422], ["Cl", "16m", 0.2424, 0.2424, 0.112]], "relaxed_in": "r²SCAN+rVV10", "before_relaxation": {"source": "a calculated one from the Materials Project", "space_group": "I4/mmm", "cell": {"a": 7.174, "c": 17.927}, "sites": [["K", "4c", 0, 0.5, 0], ["K", "4d", 0, 0.5, 0.25], ["Re", "4e", 0, 0, 0.1036], ["O", "2a", 0, 0, 0], ["Cl", "4e", 0, 0, 0.2385], ["Cl", "16m", 0.2367, 0.2367, 0.112]]}}, "values": {"formation_energy_eV_per_atom": -1.7, "energy_above_hull_meV_per_atom": 16, "cohesive_energy_eV_per_atom": 3.8, "band_gap_eV": 1.51, "gap_is_direct": false, "least_direct_gap_eV": 1.55, "density_g_per_cm3": 3.51, "volume_Å3_per_atom": 25.03, "magnetic_order": "antiferromagnetic", "kind_of_order_is_decided_in_this_method": true, "net_moment_μB_per_formula_unit": 0.0, "formation_energy_with_spin_orbit_eV_per_atom": -1.694, "band_gap_with_spin_orbit_eV": 1.36, "dimensions_of_bonding": 3, "is_polar": false, "nearest_neighbours_Å": {"Re–O": 1.88, "Re–Cl": 2.38, "K–Cl": 3.15}, "neighbours": {"K1": "8 Cl at 3.15 Å and 2 O at 3.47 Å", "K2": "12 Cl (8 at 3.46 and 4 at 3.48 Å) [KCl₁₂ cuboctahedron]", "Re": "1 O at 1.88 Å and 5 Cl (4 at 2.38 and 1 at 2.40 Å) [ReOCl₅ octahedron]", "O": "2 Re at 1.88 Å (180° apart) and 4 K at 3.47 Å", "Cl1": "1 Re at 2.40 Å and 4 K at 3.48 Å", "Cl2": "1 Re at 2.38 Å and 4 K (2 at 3.15 and 2 at 3.46 Å)"}, "shortest_distances_of_other_pairs_Å": {"Re–Re": 3.75, "K–Re": 3.95}, "lowest_mixture_of_other_formulas": [{"formula": "K2ReCl6", "space_group": "Fm-3m", "share_of_atoms": 0.794, "formation_energy_eV_per_atom": -1.634, "structure_is_from": "the Materials Project"}, {"formula": "KCl", "space_group": "Fm-3m", "share_of_atoms": 0.118, "formation_energy_eV_per_atom": -2.288, "structure_is_from": "the Materials Project"}, {"formula": "ReO2", "space_group": "Pbcn", "share_of_atoms": 0.088, "formation_energy_eV_per_atom": -1.69, "structure_is_from": "the Materials Project"}], "energy_above_that_mixture_meV_per_atom": 16}, "notes_on_the_results": {"notes": ["Through its 1 O and 5 Cl, Re shares a corner with 1 Re (Re–O–Re 180°). That count leaves out K.", "The relaxed crystal is itself among the listed phases, one from the Materials Project, and the Materials Project or the COD lists a sample in its space group.", "Its band edges weren't searched for again with spin–orbit coupling, so its gap with that may be too wide."]}, "run_times": {"relaxation_and_ground_state": ["r²SCAN+rVV10 single point, 14 runs: from 7 s (17 atoms, 32 k-points, light settings) to 68 s (34 atoms, 32 k-points, spin-polarised, light settings) on 4 vCPUs, summing to 7.8 min.", "r²SCAN+rVV10 single point, 2 runs (spin-polarised, light settings): 9 s (17 atoms, 4×4×4 k-mesh) and 10 s (34 atoms, 16 k-points) on 16 vCPUs (Intel Xeon).", "r²SCAN+rVV10 single point (34 atoms, 60 k-points, spin-polarised): 4 s on one H100 GPU.", "r²SCAN+rVV10 relaxation (17 atoms, 75 k-points, spin-polarised, 6 steps): 4 s on one H100 GPU.", "r²SCAN+rVV10 relaxation (34 atoms, 16 k-points, spin-polarised, 6 steps): 1.7 min on 4 vCPUs (Intel Xeon Platinum 8259CL).", "r²SCAN+rVV10 relaxation (17 atoms, 75 k-points, spin-polarised, 5 steps): 24 s on 16 vCPUs (Intel Xeon).", "r²SCAN+rVV10 single point with band energies (34 atoms, 60 k-points, bands at 40 k-points, spin-polarised): 4 s on one H100 GPU.", "r²SCAN+rVV10 single point with band energies, 2 runs (34 atoms, spin-polarised): 24 s (8 k-points, bands at 12 k-points) and 44 s (60 k-points, bands at 21 k-points) on 16 vCPUs (AMD EPYC).", "r²SCAN+rVV10+SOC single point with band energies (34 atoms, 8 k-points, bands at 12 k-points): 4.6 min on 16 vCPUs (AMD EPYC).", "Together these used 2.4 vCPU-hours and 12 s of an H100."]}}